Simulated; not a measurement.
{"material": "P4/nmm TaMoN(001) on Fm-3m LaBi(100)", "family": "joints between two conductors", "design": {"substrate": "LaBi", "film": "TaMoN", "fit": 1}, "method": "One abrupt interface between two stoichiometric slabs in vacuum, at 0 K, with the film strained to the substrate. Indices are on the axes of each space group's standard setting. Each crystal was relaxed beforehand in r²SCAN+rVV10 in VASP. The learned potential PET-MAD ranked its faces and endings, and with D3 chose the arrangement, and but for magnetic metals and some other magnets set the film's thinning and inner displacements and each slab's far face, which DFT holds as they are. r²SCAN+rVV10 in our DFT code (PAW, 480 eV, dipole correction) relaxed up to 6 Å on each side of the interface, and the same atoms of each slab alone, for up to three pairs of endings. The values are those of the pair with the highest work of separation less the cost of its two cuts, which is the potential's less what the bare slabs gain in DFT.", "check_against_measurements": {"summary": "The works were compared with published values for 30 pairs. The 6 pairs of solid elements, whose values rest on estimated surface energies, were 0.27 J/m² off (root mean square), but the 24 of a metal on a carbide, nitride or boride, mostly measured as liquid drops and then raised by 28% (the median by which the solid metals' calculated surface energies exceed their liquids' measured surface tensions), were 1.3 J/m² too high on average, and their differences hardly beat predicting none (1.15 against 1.26 J/m²). The work functions of 41 faces, nearly all of elements, were 0.31 eV off, and 0.11 eV too low on average. Works between other compounds, and the distance, are unchecked. About a fifth of the library was added after this comparison: most of its magnets, ordered alloys and semimetals, every crystal of over 24 atoms, and those with Pr, Nd or a noble gas.", "properties": {"work of separation": {"bar": "missed, with an error in a change of 1.18 J/m², against a bar of 0.45 and 1.44 for predicting no change", "least_change_taken_as_resolved": "1.45 J/m²"}, "contact potential": {"bar": "missed, with an error in a change of 0.41 eV, against a bar of 0.30 and 0.82 for predicting no change", "least_change_taken_as_resolved": "0.45 eV"}}}, "warnings": ["Nothing tests how far the two crystals would react in time, or whether this interface could be grown. Other faces, endings or oxygen contents can give very different values."], "caution": "Some of these results are doubtful; see the notes after them.", "substrate": {"formula": "LaBi", "space_group": "Fm-3m", "lattice_lengths_A": [6.63, 6.63, 6.63], "face": "(100)", "cells_in_the_ending": 1, "outer_planes_before_relaxing": "LaBi, LaBi at 3.3 Å", "on_the_relaxed_bare_face": "each element's outermost atom lies at a depth of 0.0 Å for Bi and 0.2 Å for La", "bare_work_function_eV": 3.84}, "film": {"formula": "TaMoN", "space_group": "P4/nmm", "lattice_lengths_A": [3.072, 3.072, 7.81], "face": "(001)", "cells_in_the_ending": 1, "outer_planes_before_relaxing": "N, Ta at 0.3 Å, Mo at 2.2 Å", "on_the_relaxed_bare_face": "each element's outermost atom lies at a depth of 0.0 Å for N, 0.4 Å for Ta and 2.3 Å for Mo", "note": "The lattice lengths are the unstrained crystal's, and the bare levels the strained film's.", "bare_work_function_eV": 2.6}, "fit": "5 cells of TaMoN(001) on 2 of LaBi(100), with [2-10] along [001], in 44.0 Å² and 76 atoms; the film is strained by −3.5% and −3.5% in the plane and +2.6% along its normal", "values": {"work_of_separation_J_per_m2": 1.09, "shortest_distance_across_A": 2.67, "contact_potential_eV": -1.24}, "standard_errors": {"contact_potential_eV": 0.05}, "definitions": {"work_of_separation_J_per_m2": "The energy to part the interface into two relaxed slabs, with the film still strained.", "shortest_distance_across_A": "The shortest distance between an atom of the substrate and one of the film.", "contact_potential_eV": "The film's work function less the substrate's, on the bare faces that join.", "standard_errors": "Rough allowances for tied endings, a field in a slab, charge in r²SCAN's bands or a semimetal's gap on the k-mesh. They aren't statistical, and leave out the method's own error."}, "search": ["the learned potential PET-MAD, with D3's dispersion, relaxed 32 placings, and has a work of separation of 1.12 J/m² for this one", "LaBi ends, before relaxing and in one cell of its face, in LaBi, LaBi at 3.3 Å", "TaMoN ends, before relaxing and in one cell of its face, in N, Ta at 0.3 Å, Mo at 2.2 Å"], "other_endings": [], "bonding": "shortest distance across 2.67 Å (N–La, the film's atom first); contacts within 1.17 times their covalent radii and 0.7 Å of both atoms' shortest: N–La 2.3 per nm² at 2.67 Å, Ta–Bi 9.1 per nm² at 3.30–3.39 Å, Ta–La 2.3 per nm² at 3.39 Å", "structure": {"cell_A": [[4.688, 4.688, 0.0], [-4.688, 4.688, 0.0], [0.0, 0.0, 40.32]], "symbols": "La Bi La Bi La Bi La Bi La Bi La Bi La Bi La Bi N Ta Mo Mo Ta N N Ta Mo Mo Ta N N Ta Mo Mo Ta N N Ta Mo Mo Ta N N Ta Mo Mo Ta N N Ta Mo Mo Ta N N Ta Mo Mo Ta N N Ta Mo Mo Ta N N Ta Mo Mo Ta N N Ta Mo Mo Ta N", "substrate_atoms": 16, "positions_from_the_learned_potential_A": [[2.34, 2.36, 6.89], [-0.0, 4.7, 6.75], [-0.0, 0.01, 10.04], [2.34, 2.35, 10.1], [2.35, 2.35, 13.37], [-4.68, 4.69, 13.44], [0.03, 9.34, 16.68], [2.35, 2.36, 16.69], [-2.35, 2.36, 6.89], [-0.0, 0.02, 6.75], [-0.0, 4.7, 10.04], [-2.35, 2.35, 10.1], [2.35, 7.03, 13.37], [-0.01, 4.68, 13.37], [-0.02, 4.71, 16.61], [2.34, 7.0, 16.69], [-0.09, 0.17, 33.57], [2.73, 3.92, 33.2], [-0.09, 0.17, 31.3], [2.73, 3.92, 29.74], [-0.08, 0.17, 27.89], [2.73, 3.92, 27.53], [-0.08, 0.17, 25.59], [2.73, 3.92, 25.23], [-0.09, 0.17, 23.37], [2.7, 3.92, 21.82], [-0.08, 0.18, 20.04], [2.75, 3.96, 19.6], [-1.96, 3.92, 33.57], [0.85, 7.67, 33.2], [-1.96, 3.92, 31.3], [0.85, 7.67, 29.74], [-1.96, 3.92, 27.89], [0.85, 7.67, 27.53], [-1.96, 3.92, 25.59], [0.85, 7.67, 25.23], [-1.95, 3.92, 23.38], [0.86, 7.64, 21.81], [-1.97, 3.89, 19.8], [0.82, 7.7, 19.58], [-1.02, 6.73, 33.57], [-2.9, 5.8, 33.2], [-1.02, 6.74, 31.3], [-2.9, 5.8, 29.74], [-1.02, 6.74, 27.89], [-2.9, 5.8, 27.53], [-1.02, 6.74, 25.59], [-2.9, 5.8, 25.23], [-1.02, 6.72, 23.38], [-2.87, 5.81, 21.83], [-1.05, 6.75, 19.75], [-2.92, 5.76, 19.62], [1.79, 5.79, 33.57], [-0.09, 4.86, 33.2], [1.79, 5.8, 31.3], [-0.09, 4.86, 29.74], [1.79, 5.8, 27.89], [-0.08, 4.86, 27.53], [1.79, 5.8, 25.59], [-0.08, 4.86, 25.23], [1.78, 5.8, 23.38], [-0.08, 4.87, 21.72], [1.81, 5.83, 19.76], [-0.08, 4.86, 19.39], [0.85, 2.98, 33.57], [-1.02, 2.05, 33.2], [0.85, 2.98, 31.3], [-1.02, 2.05, 29.74], [0.85, 2.99, 27.89], [-1.02, 2.05, 27.53], [0.85, 2.99, 25.59], [-1.02, 2.05, 25.23], [0.85, 3.0, 23.38], [-1.04, 2.08, 21.83], [0.89, 2.97, 19.82], [-0.98, 2.03, 19.63]], "relaxed_positions_A": [[2.34, 2.36, 6.89], [-0.0, 4.7, 6.75], [-0.0, 0.01, 10.04], [2.34, 2.35, 10.1], [2.33, 2.37, 13.38], [-4.7, 4.72, 13.41], [-0.0, 9.39, 16.62], [2.31, 2.41, 16.75], [-2.35, 2.36, 6.89], [-0.0, 0.02, 6.75], [-0.0, 4.7, 10.04], [-2.35, 2.35, 10.1], [2.33, 7.06, 13.38], [-0.02, 4.71, 13.37], [-0.04, 4.76, 16.66], [2.34, 7.06, 16.75], [-0.08, 0.15, 33.53], [2.73, 3.9, 33.16], [-0.08, 0.16, 31.27], [2.73, 3.91, 29.7], [-0.08, 0.16, 27.85], [2.74, 3.91, 27.49], [-0.08, 0.16, 25.55], [2.74, 3.91, 25.19], [-0.08, 0.16, 23.31], [2.71, 3.9, 21.76], [-0.08, 0.15, 20.01], [2.77, 3.93, 19.57], [-1.95, 3.9, 33.53], [0.86, 7.66, 33.16], [-1.95, 3.91, 31.27], [0.86, 7.66, 29.7], [-1.95, 3.91, 27.85], [0.86, 7.66, 27.49], [-1.95, 3.91, 25.55], [0.86, 7.66, 25.19], [-1.94, 3.91, 23.32], [0.87, 7.63, 21.76], [-1.95, 3.87, 19.76], [0.83, 7.69, 19.55], [-1.02, 6.72, 33.53], [-2.89, 5.78, 33.16], [-1.02, 6.72, 31.27], [-2.89, 5.78, 29.7], [-1.01, 6.72, 27.85], [-2.89, 5.78, 27.49], [-1.01, 6.72, 25.55], [-2.89, 5.78, 25.19], [-1.01, 6.71, 23.32], [-2.86, 5.79, 21.77], [-1.04, 6.72, 19.75], [-2.92, 5.75, 19.58], [1.8, 5.78, 33.53], [-0.08, 4.84, 33.16], [1.8, 5.78, 31.27], [-0.08, 4.84, 29.7], [1.8, 5.78, 27.85], [-0.08, 4.85, 27.49], [1.8, 5.78, 25.55], [-0.08, 4.85, 25.19], [1.79, 5.78, 23.32], [-0.08, 4.85, 21.65], [1.81, 5.81, 19.75], [-0.07, 4.84, 19.33], [0.86, 2.97, 33.53], [-1.02, 2.03, 33.16], [0.86, 2.97, 31.27], [-1.02, 2.03, 29.7], [0.86, 2.97, 27.85], [-1.01, 2.03, 27.49], [0.86, 2.97, 25.55], [-1.01, 2.03, 25.19], [0.86, 2.98, 23.32], [-1.02, 2.06, 21.77], [0.9, 2.96, 19.77], [-0.98, 2.0, 19.59]], "largest_force_eV_per_A": 0.039}, "notes_on_the_results": {"warnings": ["LaBi has few states at its Fermi level, which its faces, strain or doping can therefore move, and it's calculated without spin–orbit coupling. On this k-mesh its slab shows a gap of 0.11 eV, within which that level is unsure, and the standard errors allow half of it."]}, "run_times": ["structure search with the learned potential PET-MAD and D3 (76 atoms): 98 s on 16 vCPUs (AMD EPYC).", "r²SCAN+rVV10 relaxation of a slab in our DFT code, 3 runs (16 to 76 atoms): 22 to 204 s each on 16 vCPUs (AMD EPYC, Intel Xeon).", "r²SCAN+rVV10 single point of a slab in our DFT code (76 atoms): 312 s on 60 vCPUs (Intel Xeon).", "r²SCAN+rVV10 single point of a slab in our DFT code, 2 runs (16 to 60 atoms): 61 to 142 s each on 16 vCPUs (Intel Xeon)."]}